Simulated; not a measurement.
{"formula": "CaLa6Zn2", "space_group": "C2/m", "property": "Bader charges", "method": {"name": "r²SCAN, with Bader's analysis of the density", "program": "our DFT code", "known_error": "In our tests on over 100 crystals, our DFT code's and VASP's mean charges of an element differed by 0.01 e in the median, and by about 0.3 e at most, in perchlorates, where our DFT code's match a calculation with all the electrons."}, "notes": ["Sites are numbered by element in the order of the structure's list, and are given only where an element's atoms differ by 0.05 e or more.", "A Bader charge is not an oxidation state: in a salt it's usually smaller, and in an alloy it also counts how the atoms share the space.", "Our own script averages the atoms' charges, and gives any maximum of the density on a bond between two like atoms of a non-metal or metalloid to those atoms."], "caution": "Some of these results are doubtful; see the notes after them.", "values": {"mean_charges_e": null}, "structure": {"cell": {"a": 13.237, "b": 3.804, "c": 12.425, "beta": 109.68}, "sites": [["Ca", "2a", 0, 0, 0], ["La", "4i", 0.03, 0, 0.3265], ["La", "4i", 0.3063, 0, 0.1278], ["La", "4i", 0.3071, 0, 0.4035], ["Zn", "4i", 0.3563, 0, 0.8031]], "relaxed_in": "r²SCAN", "starting_structure": "a calculated one from the Alexandria database"}, "ground_state": {"method": "r²SCAN", "program": "our DFT code", "energy_above_hull_meV_per_atom": 12, "magnetic_order": "ferromagnetic", "kind_of_order_is_decided_in_this_method": false}, "notes_on_the_results": {"notes": ["A run for this analysis departs from the ground state's: a moment differs by 0.22 μB. So one of the two isn't converged, or they are in different states. For that reason its figures, which follow, don't count as the crystal's values.", "Bader charges, in e, as each element's mean: Ca +1.23, La +0.28 and Zn −1.45.", "Where an element's atoms differ, their charges by site are: La1 +0.34, La2 +0.20 and La3 +0.29.", "The atoms' regions have mean volumes, in Å³, of: Ca 17.4, La 35.2 and Zn 32.9.", "The remaining notes are on the crystal's structure and ground state.", "The magnetic order is undecided, since a rougher run with opposed spins, which are slight within the atomic spheres, ended near or below parallel spins and wasn't followed up. DFT often gives a metal weak moments that the real one lacks, so this one's may not be real."]}, "run_times": {"this_property": ["Our DFT code, r²SCAN single point with Bader charges, 2 runs (9 atoms, 320 k-points, spin-polarised): 2.4 to 4.2 min each on 16 vCPUs (AMD EPYC)."]}}